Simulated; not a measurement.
{"what": "Modifying a surface, as before an etch: added H, on bare Cu(100)", "coverage": "12 H atoms in the cell, which is 11.8 per nm², or 3/4 for each (1×1) cell of the unreconstructed face", "series": "The coverage changes, through 1, 4, 8, 12, 16 and 24 in the cell.", "method": "Plane-wave PAW DFT in our DFT code, with a smooth cutoff centred on 570 eV, a Γ-centred 3×3 mesh, a dipole correction, and Gaussian smearing of 0.2 eV, extrapolated to zero. Slabs and gases were relaxed in r²SCAN+rVV10. RPBE and rev-vdW-DF2 are single points on the r²SCAN+rVV10 structures and lattice, and of those only rev-vdW-DF2 has dispersion. The cell keeps the untreated lattice, so a modified layer can be strained. Energies have no zero-point, thermal or spin–orbit terms, and none is a barrier. Each slab's energy had a search for lower electronic states, spin-polarised ones included. Each gas is the lowest of a few shapes, in each functional's own lowest spin, which needn't be the measured ground state.", "starting_surface": "Cu₈₀, over 101.4 Å². The slab was cut from the bulk crystal, with 5 atomic layers. The lowest 2 are held at the bulk's places.", "search": "Basin hopping with short anneals, on the learned potentials PET-MAD-XS and PET-MAD-S (1.6), which have no spin, tried 17,384 structures, with the added atoms on the surface, in its bonds and beneath it. From the lowest, 200 more were tried on another learned potential. The lowest structures at a lower coverage (repeated at other sites) and with other added elements were also tried here, first on a learned potential. The surface's own atoms could move, but none was added or lost. A structure didn't count if a molecule had come off (but for a hydride that hydrogen bonds hold), if two like added atoms had bonded, if one lay among the held atoms, or if it stood over 6 Å above the starting top. DFT calculated 21 of them and relaxed 13, with PET-MAD-S choosing the optimiser's steps. DFT ranked them without spin, apart from the few that had a search for lower states. The lowest in this cell needn't be the real surface's form, nor one that it can reach.", "known_errors": "This kind's check against measurements passed for structures, and missed for energies and levels. In r²SCAN+rVV10, 25 bond lengths of adatoms on metals, Si and Ge were off by a mean 1.3% (0.03 Å), and the commonest site was right in all 30 layers, though for I on Ni(100) the lowest structure was a rebuilt one, and not the measured overlayer. It overbound H, O, Cl and I on metals by a mean 12% of the bond to the free atom (0.41 eV in 14 cases, against a mark of 8%), and by 28% in the four with a halogen. On those 14, rev-vdW-DF2 erred by 12% and RPBE by 5%. They take the lowest calculated coverage, which can be below the measured one. In r²SCAN+rVV10, eight changes of a work function, ionisation energy or electron affinity were off by a mean 38% (0.51 eV, against a mark of 25%), and 11 of 12 measured signs were right. The largest error was 87% (2.6 eV), for O on diamond, where the search found a rebuilt layer that the real surface needn't have. Against nine measured enthalpies of reactions among main-group gases, the bare electronic energies were off by a mean 2% (0.16 eV) in r²SCAN+rVV10, 8% in RPBE, 5% in rev-vdW-DF2 and 2% in HSE06. Against four of tungsten's fluorides, which also lack spin–orbit coupling, r²SCAN+rVV10 overbound by a mean 7% (0.9 eV). Removal energies haven't been checked against measurements, and aren't etch rates. They can jump by several eV between coverages, with how well the hole heals. Of about 1,600 whose remaining atoms another calculation also reached, a fifth were over 10% lower with the rest in its lowest known form. RPBE's removal energies can be far below the others'. In one test each on Si, TiN and HfO₂, relaxing the slabs in RPBE at its own volume raised them by 1, 5 and 19% (up to 0.65 eV), which closed under a fifth of that difference. A second search, twice as hard and from another seed, ended over 0.05 eV a cell above or below the first in 3 of 78 plain overlayers, and in 33 of 76 rebuilt layers. Those 33 differed by a median 3% of the mean reaction energy (0.04 eV), and four by over 10%. On the same structures and one k-point, VASP differed from our DFT code by a mean 0.7% in both 173 reaction energies (0.01 eV) and 100 removal energies (0.03 eV).", "lowest_structure_in_r²SCAN+rVV10": "The added atoms lie on the surface, and break none of its back bonds.", "reaction_energies_eV (negative is downhill)": [{"reaction": "1/2 H₂(g) → H(surface)", "mean_from_the_starting_surface": {"r²SCAN+rVV10": -0.24, "RPBE": -0.02, "rev-vdW-DF2": -0.12}, "methods_on_its_sign": "too near zero to tell", "mean_from_8_to_12_in_the_cell": {"r²SCAN+rVV10": -0.2, "RPBE": 0.0, "rev-vdW-DF2": -0.09}}, {"reaction": "H(g) → H(surface)", "mean_from_the_starting_surface": {"r²SCAN+rVV10": -2.57, "RPBE": -2.31, "rev-vdW-DF2": -2.55}, "methods_on_its_sign": "they agree"}], "taking_off_an_atom": {"about": "The energy to take one atom of the surface into the gas, alone or with ligands from within 5 Å. PET-MAD-S ranked up to 12 unlike atoms that have enough within that reach, mostly with only their own and the nearest others, and DFT relaxed what the easiest of those left behind. That had no further search, so each value is an upper bound on its reaction's energy in this cell. A lone atom was taken from a modified site. Bonds and moves are net changes, since a like atom can drop into the hole. Only these products were tried.", "from_this_surface": [{"leaves_as": "Cu(g)", "its_unpaired_electrons_in_r²SCAN+rVV10": 1, "energy_eV": {"r²SCAN+rVV10": 4.34, "RPBE": 3.27, "rev-vdW-DF2": 3.82}, "methods_on_the_sign": "they agree", "bonds_cut": {"Cu–Cu": 7, "Cu–H": 3}, "net_bonds_gained_by_the_rest": {"Cu–H": 3}, "atoms_tried": 4, "largest_move_of_the_rest_Å": 0.81}, {"leaves_as": "CuH(g)", "its_unpaired_electrons_in_r²SCAN+rVV10": 0, "energy_eV": {"r²SCAN+rVV10": 3.93, "RPBE": 2.79, "rev-vdW-DF2": 3.36}, "methods_on_the_sign": "they agree", "bonds_cut": {"Cu–Cu": 7, "Cu–H": 7}, "net_bonds_gained_by_the_rest": {"Cu–Cu": 4, "Cu–H": 3}, "its_ligands": "It had 1 of its 1 ligand, but by the net change it left 1 of those behind, and took 1 from other atoms.", "atoms_tried": 4, "largest_move_of_the_rest_Å": 1.21}], "from_the_starting_surface": [{"leaves_as": "Cu(g)", "its_unpaired_electrons_in_r²SCAN+rVV10": 1, "energy_eV": {"r²SCAN+rVV10": 4.73, "RPBE": 3.5, "rev-vdW-DF2": 4.13}, "methods_on_the_sign": "they agree", "bonds_cut": {"Cu–Cu": 8}, "atoms_tried": 1, "largest_move_of_the_rest_Å": 0.03}]}, "the_modified_layer": {"about": "All in r²SCAN+rVV10, as means over each group. For the surface's own atoms, two numbers are the values before and after the modification. Bonds are judged by distance. A back bond joins two of the starting surface's atoms, other than H and terminal groups, and counts as broken once it's 25% longer or another atom has gone into it. ICOHP (more negative for a stronger covalent bond, and not a bond energy) and the bond order ICOBI come from our DFT code's own, still provisional projection, and compare only between bonds of the same elements. Bader's charges are left out where their basins are in doubt. Löwdin's depend on the projection, and show only trends.", "added_atoms": [{"atoms": "4 H, bonded to 3 Cu", "height_over_those_Å": 0.83, "Bader_charge_e": -0.32, "Löwdin_charge_e": -0.38, "H–Cu": {"length_Å": 1.739, "range_Å": [1.7, 1.76], "ICOHP_eV": -1.35, "ICOBI": 0.18}}, {"atoms": "4 H, bonded to 4 Cu", "height_over_those_Å": 0.46, "Bader_charge_e": -0.3, "Löwdin_charge_e": -0.39, "H–Cu": {"length_Å": 1.863, "range_Å": [1.76, 2.02], "ICOHP_eV": -1.0, "ICOBI": 0.13}}, {"atoms": "4 H, bonded to 3 Cu", "height_over_those_Å": 0.8, "Bader_charge_e": -0.31, "Löwdin_charge_e": -0.39, "H–Cu": {"length_Å": 1.741, "range_Å": [1.71, 1.79], "ICOHP_eV": -1.32, "ICOBI": 0.17}}], "lowest_and_highest_added_atom_over_the_starting_top_Å": [0.66, 0.99], "mean_distance_to_the_nearest_like_added_atom_Å": {"H": 2.59}, "the_surface's_atoms": [{"atoms": "8 Cu, bonded to 2 H of the added atoms", "rise_Å": 0.13, "Bader_charge_e": [-0.02, 0.2], "change_of_Löwdin_charge_e": 0.28, "back_bonds_an_atom": {"before": 8.0, "kept": 8.0}, "kept_back_bonds": {"to": "Cu", "length_Å": [2.499, 2.588], "ICOHP_eV": [-0.91, -0.7], "ICOBI": [0.129, 0.102]}}, {"atoms": "8 Cu, bonded to 3 H of the added atoms", "rise_Å": 0.22, "Bader_charge_e": [-0.02, 0.26], "change_of_Löwdin_charge_e": 0.34, "back_bonds_an_atom": {"before": 8.0, "kept": 8.0}, "kept_back_bonds": {"to": "Cu", "length_Å": [2.499, 2.616], "ICOHP_eV": [-0.91, -0.61], "ICOBI": [0.129, 0.093]}}], "broken_back_bonds_in_the_cell": 0}, "levels_eV": {"work_function_before_and_after": {"r²SCAN+rVV10": [4.59, 4.79], "RPBE": [4.34, 4.54], "rev-vdW-DF2": [4.76, 4.91]}, "its_change": {"r²SCAN+rVV10": 0.19, "RPBE": 0.19, "rev-vdW-DF2": 0.15}}, "other_structures": {"others_that_r²SCAN+rVV10_relaxed_to_within_0.01_to_0.2_eV_a_cell": 7, "some_with_other_sites_or_bonds (which needn't be the next lowest)": [{"r²SCAN+rVV10_energy_above_this_one_eV_a_cell": 0.08, "added_atoms": "6 H bonded to 3 Cu; 4 H bonded to 5 Cu; 2 H bonded to 2 Cu. Broken bonds of the surface's own: 8. New ones: 8."}, {"r²SCAN+rVV10_energy_above_this_one_eV_a_cell": 0.42, "added_atoms": "12 H bonded to 4 Cu. Broken bonds of the surface's own: 0."}]}, "structure": {"about": "Relaxed in r²SCAN+rVV10, in Cartesian Å, and without its 32 deepest atoms.", "cell": [[10.07, 0.0, 0.0], [0.0, 10.07, 0.0], [0.0, 0.0, 27.0]], "added": ["H 9.78 1.98 10.08", "H 4.74 7.02 10.08", "H 4.50 2.22 10.08", "H 9.53 7.26 10.08", "H 7.95 9.65 10.08", "H 2.10 0.40 10.08", "H 7.13 5.43 10.08", "H 2.92 4.62 10.07", "H 10.05 4.88 9.75", "H 2.37 7.53 9.75", "H 7.40 2.50 9.75", "H 5.01 9.92 9.74"], "others": ["Cu 8.60 6.02 9.31", "Cu 8.54 1.05 9.31", "Cu 3.57 0.99 9.31", "Cu 3.51 6.08 9.31", "Cu 5.97 1.57 9.31", "Cu 9.12 3.45 9.31", "Cu 0.94 6.60 9.31", "Cu 4.09 8.49 9.30", "Cu 1.54 9.03 9.24", "Cu 6.51 9.09 9.23", "Cu 6.58 3.99 9.23", "Cu 1.47 4.06 9.23", "Cu 8.98 8.61 9.20", "Cu 3.94 3.58 9.20", "Cu 1.06 1.42 9.20", "Cu 6.10 6.46 9.20", "Cu 5.03 10.07 7.40", "Cu 10.07 5.03 7.40", "Cu 7.55 2.51 7.40", "Cu 2.51 7.55 7.40", "Cu 2.50 2.51 7.39", "Cu 7.54 7.55 7.39", "Cu 10.07 10.05 7.39", "Cu 5.03 5.02 7.39", "Cu 7.56 5.05 7.30", "Cu 2.52 0.02 7.30", "Cu 2.53 5.04 7.30", "Cu 7.57 0.00 7.30", "Cu 5.02 2.53 7.29", "Cu 10.06 7.57 7.29", "Cu 0.01 2.51 7.29", "Cu 5.05 7.54 7.29", "Cu 8.81 3.77 5.58", "Cu 3.77 8.81 5.58", "Cu 6.29 1.26 5.58", "Cu 1.26 6.29 5.58", "Cu 3.78 1.26 5.57", "Cu 8.81 6.30 5.57", "Cu 3.78 6.29 5.57", "Cu 8.82 1.26 5.57", "Cu 6.30 3.78 5.57", "Cu 1.26 8.82 5.57", "Cu 6.30 8.81 5.57", "Cu 1.26 3.78 5.57", "Cu 3.77 3.78 5.56", "Cu 8.81 8.81 5.56", "Cu 6.29 6.29 5.56", "Cu 1.26 1.25 5.56"]}, "second_search": {"method": "A random sample of series was searched again, twice as hard and from another seed, with the same DFT. The rest of this record is the first search's.", "lowest_structure_in_r²SCAN+rVV10": "Back bonds broken in the cell: 8. Added atoms that lie beneath a neighbour: 0. Atoms other than H, N, O, S and halogens that lie over 1.2 Å from the starting places that they best match: 4 Cu (up to 1.3 Å). New bonds among the surface's own atoms: 8 Cu–Cu. A structure with no broken back bond, and no added atom beneath a neighbour, is within 0.01 eV for each added atom, which is too near to rank.", "mean_energy_of 1/2 H₂(g) → H(surface), eV": {"r²SCAN+rVV10": -0.24, "RPBE": -0.01, "rev-vdW-DF2": -0.11}, "change_of_the_work_function_eV": {"r²SCAN+rVV10": 0.32, "RPBE": 0.32, "rev-vdW-DF2": 0.27}}, "run_times": ["r²SCAN+rVV10 relaxation of the starting surface in our DFT code, with other functionals' single points (80 atoms): 1,246 s on 16 vCPUs (AMD EPYC).", "r²SCAN+rVV10 relaxations of a gas in our DFT code, with other functionals' single points, 4 runs (1 to 2 atoms): 29 to 164 s each on 8 vCPUs (AMD EPYC).", "relaxations with the treatment undone, on the learned potential PET-MAD-S (1.6): 47 s on 32 vCPUs (AMD EPYC 9755).", "r²SCAN+rVV10 relaxations of the surfaces that products leave behind, in our DFT code, with other functionals' single points, 2 runs (79 to 90 atoms): 640 to 2,994 s each on 32 vCPUs (AMD EPYC, Intel Xeon).", "basin hopping on the learned potentials PET-MAD-XS and PET-MAD-S (1.6), 4 runs (92 atoms): 1,318 to 5,435 s each on 16 vCPUs (AMD EPYC).", "random changes to structures, with no calculation, 2 runs: 5 to 7 s each on 4 vCPUs (Intel Xeon).", "relaxations with a learned potential, and not DFT, 4 runs (92 atoms): 1 to 19 s each on one shared H100.", "r²SCAN+rVV10 relaxations of a coverage's candidates in our DFT code, with other functionals' single points, 3 runs (92 atoms): 1,421 to 4,280 s each on 32 vCPUs (AMD EPYC 9755, Intel Xeon)."]}